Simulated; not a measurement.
{"material": "Fm-3m Ir₂P(110) on C2/m Nb₂Se(100)", "family": "joints between two conductors", "design": {"substrate": "Nb2Se", "film": "Ir2P", "fit": 1}, "method": "One abrupt interface between two stoichiometric slabs in vacuum, at 0 K, with the film strained to the substrate. Indices are on the axes of each space group's standard setting. Each crystal was relaxed beforehand in r²SCAN+rVV10 in VASP. The learned potential PET-MAD ranked its faces and endings, and with D3 chose the arrangement, and but for magnetic metals and some other magnets set the film's thinning and inner displacements and each slab's far face, which DFT holds as they are. r²SCAN+rVV10 in our DFT code (PAW, 480 eV, dipole correction) relaxed up to 6 Å on each side of the interface, and the same atoms of each slab alone, for up to three pairs of endings. The values are those of the pair with the highest work of separation less the cost of its two cuts, which is the potential's less what the bare slabs gain in DFT.", "check_against_measurements": {"summary": "The works were compared with published values for 30 pairs. The 6 pairs of solid elements, whose values rest on estimated surface energies, were 0.27 J/m² off (root mean square), but the 24 of a metal on a carbide, nitride or boride, mostly measured as liquid drops and then raised by 28% (the median by which the solid metals' calculated surface energies exceed their liquids' measured surface tensions), were 1.3 J/m² too high on average, and their differences hardly beat predicting none (1.15 against 1.26 J/m²). The work functions of 41 faces, nearly all of elements, were 0.31 eV off, and 0.11 eV too low on average. Works between other compounds, and the distance, are unchecked. About a fifth of the library was added after this comparison: most of its magnets, ordered alloys and semimetals, every crystal of over 24 atoms, and those with Pr, Nd or a noble gas.", "properties": {"work of separation": {"bar": "missed, with an error in a change of 1.18 J/m², against a bar of 0.45 and 1.44 for predicting no change", "least_change_taken_as_resolved": "1.45 J/m²"}, "contact potential": {"bar": "missed, with an error in a change of 0.41 eV, against a bar of 0.30 and 0.82 for predicting no change", "least_change_taken_as_resolved": "0.45 eV"}}}, "warnings": ["Nothing tests how far the two crystals would react in time, or whether this interface could be grown. Other faces, endings or oxygen contents can give very different values."], "substrate": {"formula": "Nb2Se", "space_group": "C2/m", "lattice_lengths_A": [13.995, 3.426, 9.312], "face": "(100)", "cells_in_the_ending": 1, "outer_planes_before_relaxing": "Nb₂Se, Se at 0.9 Å, Nb at 2.0 Å, Nb₂ at 2.4 Å", "on_the_relaxed_bare_face": "each element's outermost atom lies at a depth of 0.0 Å for Se and 0.2 Å for Nb", "bare_work_function_eV": 4.01}, "film": {"formula": "Ir2P", "space_group": "Fm-3m", "lattice_lengths_A": [5.531, 5.531, 5.531], "face": "(110)", "cells_in_the_ending": 1, "outer_planes_before_relaxing": "Ir₂P, Ir₂P at 2.0 Å", "on_the_relaxed_bare_face": "each element's outermost atom lies at a depth of 0.0 Å for P and 0.0 Å for Ir", "note": "The lattice lengths are the unstrained crystal's, and the bare levels the strained film's.", "bare_work_function_eV": 5.15}, "fit": "3 cells of Ir₂P(110) on 2 of Nb₂Se(100), with [1-1-2] along [010], in 63.8 Å² and 102 atoms; the film is strained by +1.2% and −2.8% in the plane and +1.3% along its normal", "values": {"work_of_separation_J_per_m2": 2.66, "shortest_distance_across_A": 2.47, "contact_potential_eV": 1.14}, "standard_errors": {}, "definitions": {"work_of_separation_J_per_m2": "The energy to part the interface into two relaxed slabs, with the film still strained.", "shortest_distance_across_A": "The shortest distance between an atom of the substrate and one of the film.", "contact_potential_eV": "The film's work function less the substrate's, on the bare faces that join."}, "search": ["the learned potential PET-MAD, with D3's dispersion, relaxed 32 placings, and has a work of separation of 2.96 J/m² for this one", "Nb₂Se ends, before relaxing and in one cell of its face, in Nb₂Se, Se at 0.9 Å, Nb at 2.0 Å, Nb₂ at 2.4 Å", "Ir₂P ends, before relaxing and in one cell of its face, in Ir₂P, Ir₂P at 2.0 Å"], "other_endings": [], "bonding": "shortest distance across 2.47 Å (P–Nb, the film's atom first); contacts within 1.17 times their covalent radii and 0.7 Å of both atoms' shortest: P–Nb 3.1 per nm² at 2.47–2.55 Å, Ir–Nb 12.5 per nm² at 2.56–3.13 Å, Ir–Se 3.1 per nm² at 2.69–2.76 Å", "structure": {"cell_A": [[6.853, 0.0, 0.0], [0.0, 9.312, 0.0], [0.0, 0.0, 38.4]], "symbols": "Se Nb Nb Se Nb Nb Nb Nb Se Nb Nb Se Se Nb Nb Se Nb Nb Nb Nb Se Nb Nb Se Se Nb Nb Se Nb Nb Nb Nb Se Nb Nb Se Se Nb Nb Se Nb Nb Nb Nb Se Nb Nb Se Ir Ir P Ir Ir P Ir Ir P Ir Ir P Ir Ir P Ir Ir P Ir Ir P Ir Ir P Ir Ir P Ir Ir P Ir Ir P Ir Ir P Ir Ir P Ir Ir P Ir Ir P Ir Ir P Ir Ir P Ir Ir P", "substrate_atoms": 48, "positions_from_the_learned_potential_A": [[1.71, 2.31, 7.21], [6.85, 4.33, 7.36], [1.72, 6.53, 7.71], [6.85, 8.54, 8.07], [0.0, 1.6, 9.19], [1.71, 3.94, 9.56], [3.43, 6.26, 9.86], [1.71, 8.63, 10.15], [1.71, 1.71, 11.2], [0.0, 3.66, 11.98], [1.71, 5.97, 12.01], [3.43, 7.96, 12.13], [3.43, 1.97, 14.24], [1.71, 3.96, 14.37], [3.43, 6.27, 14.39], [1.71, 8.2, 15.18], [1.69, 1.35, 16.18], [0.01, 3.65, 16.61], [1.72, 5.9, 16.82], [3.51, 8.24, 17.15], [3.43, 1.33, 18.15], [1.75, 3.22, 18.93], [3.55, 5.71, 19.17], [1.67, 7.7, 18.89], [5.14, 2.31, 7.21], [3.42, 4.33, 7.36], [5.14, 6.53, 7.71], [3.43, 8.54, 8.07], [3.43, 1.6, 9.19], [5.14, 3.94, 9.56], [0.0, 6.26, 9.86], [5.14, 8.63, 10.15], [5.14, 1.71, 11.2], [3.43, 3.66, 11.98], [5.14, 5.97, 12.01], [6.85, 7.96, 12.13], [6.85, 1.97, 14.24], [5.14, 3.96, 14.37], [6.85, 6.27, 14.39], [5.12, 8.21, 15.08], [5.18, 1.32, 16.18], [3.43, 3.66, 16.6], [5.16, 5.93, 16.8], [6.75, 8.29, 17.11], [0.01, 1.34, 18.25], [5.11, 3.17, 19.04], [6.8, 5.71, 19.17], [5.17, 7.86, 19.18], [4.02, 3.4, 31.18], [6.27, 1.89, 31.18], [1.72, 2.65, 31.19], [0.57, 3.41, 29.23], [2.86, 1.88, 29.23], [5.14, 2.65, 29.27], [1.71, 0.31, 27.28], [1.71, 4.98, 27.28], [1.71, 2.65, 27.26], [0.56, 3.39, 25.29], [2.85, 1.88, 25.29], [5.13, 2.64, 25.32], [1.72, 0.34, 23.33], [6.28, 1.87, 23.29], [1.7, 2.64, 23.22], [0.5, 3.48, 21.21], [2.84, 1.94, 21.22], [5.12, 2.61, 21.44], [6.3, 6.5, 31.18], [1.7, 5.0, 31.18], [4.0, 5.75, 31.19], [2.86, 6.51, 29.23], [5.14, 4.98, 29.23], [0.57, 5.75, 29.27], [4.0, 3.41, 27.28], [4.0, 8.09, 27.28], [4.0, 5.75, 27.26], [2.86, 6.52, 25.29], [5.14, 4.97, 25.3], [0.57, 5.74, 25.34], [3.98, 3.41, 23.33], [1.69, 4.94, 23.37], [4.01, 5.73, 23.32], [2.8, 6.54, 21.5], [5.06, 4.98, 21.28], [0.53, 5.76, 21.55], [1.73, 0.29, 31.18], [3.98, 8.1, 31.18], [6.28, 8.86, 31.19], [5.14, 0.3, 29.23], [0.57, 8.09, 29.23], [2.86, 8.85, 29.27], [6.28, 6.52, 27.28], [6.28, 1.88, 27.28], [6.28, 8.85, 27.26], [5.16, 0.32, 25.3], [0.58, 8.09, 25.28], [2.86, 8.87, 25.33], [6.25, 6.52, 23.36], [4.02, 8.11, 23.37], [6.29, 8.87, 23.26], [5.13, 0.27, 21.27], [0.61, 8.09, 21.37], [2.9, 8.92, 21.49]], "relaxed_positions_A": [[1.71, 2.31, 7.21], [6.85, 4.33, 7.36], [1.72, 6.53, 7.71], [6.85, 8.54, 8.07], [0.0, 1.6, 9.19], [1.71, 3.94, 9.56], [3.43, 6.26, 9.86], [1.71, 8.63, 10.15], [1.71, 1.71, 11.2], [0.0, 3.66, 11.98], [1.71, 5.97, 12.01], [3.43, 7.96, 12.13], [3.43, 1.97, 14.24], [1.71, 3.96, 14.37], [3.43, 6.27, 14.39], [1.72, 8.21, 15.14], [1.71, 1.34, 16.19], [0.01, 3.67, 16.61], [1.72, 5.91, 16.8], [3.46, 8.29, 17.14], [3.43, 1.37, 18.2], [1.71, 3.25, 18.91], [3.54, 5.74, 19.24], [1.66, 7.7, 18.93], [5.14, 2.31, 7.21], [3.42, 4.33, 7.36], [5.14, 6.53, 7.71], [3.43, 8.54, 8.07], [3.43, 1.6, 9.19], [5.14, 3.94, 9.56], [0.0, 6.26, 9.86], [5.14, 8.63, 10.15], [5.14, 1.71, 11.2], [3.43, 3.66, 11.98], [5.14, 5.97, 12.01], [6.85, 7.96, 12.13], [6.85, 1.97, 14.24], [5.14, 3.96, 14.37], [6.85, 6.27, 14.39], [5.12, 8.22, 15.1], [5.15, 1.32, 16.2], [3.44, 3.69, 16.59], [5.15, 5.92, 16.82], [6.81, 8.3, 17.07], [0.01, 1.35, 18.24], [5.15, 3.23, 18.98], [6.76, 5.73, 19.19], [5.17, 7.86, 19.14], [4.04, 3.39, 31.23], [6.29, 1.89, 31.22], [1.74, 2.64, 31.24], [0.6, 3.4, 29.27], [2.88, 1.88, 29.28], [5.17, 2.64, 29.32], [1.74, 0.3, 27.32], [1.74, 4.98, 27.32], [1.74, 2.64, 27.3], [0.57, 3.38, 25.34], [2.87, 1.87, 25.32], [5.16, 2.63, 25.35], [1.73, 0.34, 23.34], [6.32, 1.88, 23.3], [1.72, 2.63, 23.29], [0.5, 3.51, 21.18], [2.82, 1.97, 21.22], [5.11, 2.61, 21.45], [6.33, 6.5, 31.23], [1.73, 4.99, 31.22], [4.03, 5.75, 31.24], [2.88, 6.51, 29.27], [5.17, 4.98, 29.28], [0.6, 5.74, 29.32], [4.02, 3.41, 27.32], [4.02, 8.08, 27.32], [4.02, 5.74, 27.3], [2.88, 6.51, 25.31], [5.17, 4.97, 25.34], [0.6, 5.74, 25.37], [4.0, 3.41, 23.35], [1.69, 4.91, 23.39], [4.04, 5.74, 23.4], [2.85, 6.55, 21.56], [5.02, 4.96, 21.25], [0.58, 5.77, 21.56], [1.76, 0.29, 31.23], [4.01, 8.1, 31.22], [6.31, 8.85, 31.24], [5.17, 0.3, 29.27], [0.6, 8.08, 29.28], [2.88, 8.85, 29.32], [6.31, 6.51, 27.32], [6.31, 1.87, 27.32], [6.31, 8.85, 27.3], [5.19, 0.33, 25.34], [0.6, 8.08, 25.31], [2.89, 8.86, 25.36], [6.27, 6.51, 23.37], [4.06, 8.13, 23.4], [6.31, 8.87, 23.31], [5.13, 0.29, 21.28], [0.64, 8.09, 21.38], [2.91, 8.95, 21.52]], "largest_force_eV_per_A": 0.012}, "run_times": ["structure search with the learned potential PET-MAD and D3 (102 atoms): 197 s on 16 vCPUs (AMD EPYC).", "r²SCAN+rVV10 relaxation of a slab in our DFT code, 3 runs (48 to 102 atoms): 76 to 323 s each on 16 vCPUs (Intel Xeon).", "r²SCAN+rVV10 single point of a slab in our DFT code, 3 runs (48 to 102 atoms): 62 to 485 s each on 16 vCPUs (Intel Xeon)."]}